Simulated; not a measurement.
{"formula": "Zn2TiON2", "space_group": "Cmc2_1", "property": "Bader charges", "method": {"name": "r²SCAN, with Bader's analysis of the density", "program": "our DFT code", "known_error": "In our tests on over 100 crystals, our DFT code's and VASP's mean charges of an element differed by 0.01 e in the median, and by about 0.3 e at most, in perchlorates, where our DFT code's match a calculation with all the electrons."}, "notes": ["A Bader charge is not an oxidation state: in a salt it's usually smaller, and in an alloy it also counts how the atoms share the space.", "Our own script averages the atoms' charges, and gives any maximum of the density on a bond between two like atoms of a non-metal or metalloid to those atoms.", "The remaining notes are on the crystal's structure and ground state.", "The gap in r²SCAN is typically 20 to 30% too narrow, by our tests."], "values": {"mean_charges_e": {"Zn": 1.14, "Ti": 2.08, "O": -1.31, "N": -1.53}, "mean_basin_volumes_Å3": {"Zn": 11.0, "Ti": 8.5, "O": 13.7, "N": 14.2}}, "structure": {"cell": {"a": 9.656, "b": 5.635, "c": 5.343}, "sites": [["Zn", "8b", 0.1786, 0.1464, 0], ["Ti", "4a", 0, 0.3331, 0.4812], ["O", "4a", 0, 0.3497, 0.8424], ["N", "8b", 0.1566, 0.1797, 0.3675]], "relaxed_in": "r²SCAN", "starting_structure": "a calculated one, made by putting other elements into a structure from the Materials Project or the Crystallography Open Database and relaxing it with the learned potential PET-OMat"}, "ground_state": {"method": "r²SCAN", "program": "our DFT code", "energy_above_hull_meV_per_atom": 18, "magnetic_order": "none"}, "run_times": {"this_property": ["Our DFT code, r²SCAN single point with Bader charges (12 atoms, 256 k-points): 27 s on 4 vCPUs (AMD EPYC)."]}}